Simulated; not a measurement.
{"formula": "Hf3TiO8", "space_group": "I-42m", "property": "Seebeck coefficient against doping and temperature", "of": {"carriers": "holes"}, "method": {"name": "Boltzmann equation at a constant relaxation time, on r²SCAN's bands with spin–orbit coupling", "program": "The DFT code and BoltzTraP2 26.3.1"}, "notes": ["BoltzTraP2 interpolated the bands from 127 k-points that symmetry leaves distinct, and misses further points near the edges by about 1 meV.", "Each mass is that of one parabolic band with as many holes and the same conductivity or Seebeck coefficient.", "The values without an axis are for grains of all orientations side by side.", "While one sign of carrier conducts, the coefficient depends on how the relaxation time changes with energy, and not on its length. The second set of values has scattering in proportion to the density of states, which in doped crystals missed measurements by more, nearly always falling short, and sometimes had the wrong sign.", "Doping only moves the Fermi level in the static crystal's bands, which is crude at 10²¹ per cm³. Phonon drag and polarons are left out, and whether the crystal can be so doped or so heated isn't calculated.", "The remaining notes are on the crystal's structure and ground state.", "In a wide-gap oxide of Ti, V, Nb, Ta, Mo or W, the gap in r²SCAN is typically 0 to 15% below the measured edge of absorption, by our tests."], "caution": "Some of these results are doubtful; see the notes after them.", "structure": {"cell": {"a": 5.012, "c": 10.408}, "sites": [["Hf", "2a", 0, 0, 0], ["Hf", "4d", 0, 0.5, 0.25], ["Ti", "2b", 0, 0, 0.5], ["O", "8i", 0.208, 0.208, 0.1572], ["O", "8i", 0.2238, 0.2238, 0.4084]], "relaxed_in": "r²SCAN", "starting_structure": "an ordered model of a disordered alloy, made by putting other elements into a structure from the Materials Project or the Crystallography Open Database and relaxing it with the learned potential PET-OMat"}, "values": {"net_doping_per_cm3": [1e+18, 1e+19, 1e+20, 1e+21], "seebeck_coefficient_microvolt_per_K": {"300 K": [661, 464, 276, 142], "600 K": [800, 602, 405, 222], "900 K": [851, 653, 455, 261]}, "seebeck_coefficient_with_scattering_by_density_of_states_microvolt_per_K": {"300 K": [563, 366, 177, 39], "600 K": [688, 490, 295, 124], "900 K": [765, 567, 370, 185]}, "seebeck_coefficient_by_axis_microvolt_per_K": {"a": {"300 K": [648, 451, 262, 124], "600 K": [778, 580, 384, 202], "900 K": [832, 634, 436, 243]}, "c": {"300 K": [692, 495, 308, 173], "600 K": [833, 634, 438, 249], "900 K": [874, 676, 478, 281]}}, "conductivity_over_relaxation_time_1e18_per_ohm_m_s": {"300 K": [0.013, 0.13, 1.3, 11], "600 K": [0.0097, 0.097, 0.96, 8.9], "900 K": [0.0078, 0.078, 0.78, 7.4]}, "conductivity_over_relaxation_time_by_axis_1e18_per_ohm_m_s": {"a": {"300 K": [0.014, 0.14, 1.3, 9.9], "600 K": [0.0088, 0.088, 0.87, 7.7], "900 K": [0.0064, 0.064, 0.64, 5.9]}, "c": {"300 K": [0.012, 0.12, 1.1, 12], "600 K": [0.012, 0.12, 1.2, 12], "900 K": [0.011, 0.11, 1.1, 10]}}, "fermi_level_below_the_valence_band_top_eV": {"300 K": [-0.13, -0.07, 0.0, 0.08], "600 K": [-0.33, -0.21, -0.09, 0.04], "900 K": [-0.57, -0.39, -0.21, -0.03]}, "conductivity_mass_in_electron_masses": {"300 K": [2.2, 2.2, 2.2, 2.7], "600 K": [2.9, 2.9, 2.9, 3.1], "900 K": [3.6, 3.6, 3.6, 3.8]}, "seebeck_mass_in_electron_masses": {"300 K": [3.7, 3.7, 3.9, 5.7], "600 K": [5.4, 5.4, 5.4, 5.8], "900 K": [5.3, 5.3, 5.3, 5.3]}, "highest_power_factor_over_relaxation_time_1e10_W_per_m_K2_s": {"300 K": 21, "600 K": 44, "900 K": 51}, "doping_at_that_power_factor_per_cm3": {"300 K": 1e+21, "600 K": 1e+21, "900 K": 1e+21}, "seebeck_coefficient_at_that_power_factor_microvolt_per_K": {"300 K": 142, "600 K": 222, "900 K": 261}, "gap_of_these_bands_eV": 3.87}, "ground_state": {"method": "r²SCAN", "program": "dft", "energy_above_hull_meV_per_atom": 35, "magnetic_order": "none"}, "notes_on_the_results": {"notes": ["The bands have a gap of 3.87 eV, against a gap of 3.88 eV without spin–orbit coupling.", "Within 0.3 eV of their top, the valence bands have maxima at the zone-boundary point k = (0, 0, 1) (one valley, shared by 2 bands) and at a point near k = (0.57, 0, 0) (4 valleys, with one spin, 0.09 eV lower). Here k is in the reciprocal axes of the conventional cell. Valleys with a barrier of under 15 meV between them count as one. Where the coupling parts the spins, a valley that is named for a point may lie beside it.", "The highest power factor is sought among the dopings of 10¹⁷ to 10²¹ per cm³ that give the coefficient the carriers' own sign, and leave the Fermi level within 0.5 eV of the gap. At 300, 600 and 900 K it is still rising at one of those limits."], "on_the_method": {"known_error": "In our only tests with gaps over 1 eV in r²SCAN, on three oxides and TiCoSb, whose gaps reach 2.2 eV, it fell short of all 14 measured coefficients, typically by a third."}}, "run_times": {"this_property": ["r²SCAN+SOC single point with band energies, 2 runs (12 atoms, 75 k-points): 18 s (bands at 38 k-points) and 32 s (bands at 129 k-points) on 16 vCPUs (AMD EPYC).", "BoltzTraP2, band interpolation and Boltzmann transport (12 atoms, 24 bands, 127 irreducible k-points): 11 s on 4 vCPUs (AMD EPYC).", "BoltzTraP2, band interpolation and search for valleys (12 atoms, 24 bands, 127 irreducible k-points): 3 s on 4 vCPUs (AMD EPYC).", "Together these used 14 vCPU-minutes."]}}